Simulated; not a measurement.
{"formula": "FeSbO2F2", "space_group": "C2/c", "property": "surface energy and band edges", "of": {"face": "(3 0 1)", "termination": "FeSbO2F2, with FeSbO2F2 at 1.41 Å beneath it as cut"}, "method": {"name": "r²SCAN+U (U = 2.5 eV on Fe) on a slab, with HSE06 for the band edges that are marked so", "program": "dft", "known_error": "Magnets with a gap are untested, and on ten faces of other crystals ionisation energies were on average 0.8 eV too low in r²SCAN and 0.4 eV off in HSE06, and up to 1.7 and 1.1 too low. No slab in those tests had a U."}, "notes": ["The slab was started in the crystal's magnetic order, and no other was tried at the face.", "The moments are sizes, for each element's outermost atoms, however deep those lie. Each is within a sphere whose radius is about 0.4 of its atom's shortest bond, so a change in that bond at the face changes the value by that alone.", "The cut breaks 3.6 Fe–F (1.99 Å), 3.6 Fe–O (1.95 Å) and 3.6 Sb–O (2.00 Å) bonds per nm², for the two new faces together.", "With a U, the d or f electrons at a face may have several states, and no other was sought.", "The slab is bare and stoichiometric. A learned potential (PET-OMat) chose its cut and starting positions, from which r²SCAN+U relaxed it, with its middle held. A reconstruction may have been missed.", "The values leave out spin–orbit coupling.", "The remaining notes are on the crystal's structure and ground state.", "In our tests on oxides, the gap in r²SCAN with a U missed measured ones by 0.5 eV on average, and was about as often too wide as too narrow.", "r²SCAN+U can choose the wrong magnetic order, or give one to a crystal that really has none."], "caution": "Some of these results are doubtful; see the notes after them.", "values": {"surface_energy_J_per_m2": 0.92, "ionisation_energy_eV": 7.08, "electron_affinity_eV": 5.49, "ionisation_energy_hse06_eV": 7.52, "electron_affinity_hse06_eV": 5.19, "gap_at_face_eV": 1.59, "tensile_surface_stress_averaged_over_directions_N_per_m": 0.0, "outer_atoms_move_out_from_slab_middle_A": {"F": {"least": 0.2, "greatest": 1.02}, "O": {"least": -0.11, "greatest": 0.15}, "Fe": -0.26, "Sb": -0.39}, "moment_within_spheres_of_topmost_atoms_μB": {"Fe": 3.76}, "their_moment_within_spheres_in_the_crystal_μB": {"Fe": 4.03}}, "structure": {"cell": {"a": 11.918, "b": 4.987, "c": 5.514, "beta": 103.85}, "sites": [["Fe", "4c", 0.25, 0.25, 0], ["Sb", "4e", 0, 0.1835, 0.25], ["O", "8f", 0.0979, 0.0886, 0.9706], ["F", "8f", 0.1975, 0.4507, 0.6809]], "relaxed_in": "r²SCAN+U (U = 2.5 eV on Fe)", "starting_structure": "a measured one from the Crystallography Open Database", "slab": {"atoms": 144, "thickness_A": 17.0, "surface_cell": {"a": 4.99, "b": 22.58, "gamma": 90.0}}}, "ground_state": {"method": "r²SCAN+U", "program": "dft", "energy_above_hull_meV_per_atom": 0, "magnetic_order": "antiferromagnetic"}, "notes_on_the_results": {"notes": ["Relaxing moves F atoms by up to 1.6 Å, so the values are of a face that has rearranged, and may no longer end as it was cut."]}, "run_times": {"this_property": ["The learned potential PET-OMat, first guess at the structure, which DFT may not use (24 atoms): 8 s on 4 vCPUs (Intel Xeon).", "The learned potential PET-OMat, screening and relaxations of candidate slabs, 4 runs: from 2.1 min (at most 96 atoms, 1 face) to 8.3 min (at most 96 atoms, 13 faces) on 16 vCPUs, summing to 17 min.", "r²SCAN+U relaxation in a fixed cell, 6 runs (spin-polarised, cell with vacuum): from 91 s (72 atoms, 6 k-points, 6 steps) to 4.8 min (144 atoms, 4 k-points, 7 steps) on 16 vCPUs (AMD EPYC), summing to 18 min.", "r²SCAN+U single point, 12 runs (spin-polarised): from 8 s (24 atoms, 45 k-points) to 3.2 min (120 atoms, 8 k-points, cell with vacuum) on 16 vCPUs (AMD EPYC), summing to 13 min.", "r²SCAN+U single point with band energies, 3 runs (spin-polarised, cell with vacuum): from 4.2 min (120 atoms, 6 k-points, bands at 17 k-points) to 9.2 min (120 atoms, 8 k-points, bands at 22 k-points) on 16 vCPUs (AMD EPYC), summing to 21 min.", "r²SCAN+U single point with band energies (24 atoms, 24 k-points, bands at 1 k-point, spin-polarised): 20 s on 4 vCPUs (AMD EPYC).", "HSE06 single point with band energies (24 atoms, 24 k-points, bands at 3 k-points, spin-polarised): 48 s on 16 vCPUs (AMD EPYC).", "HSE06 single point, 3 runs (spin-polarised, cell with vacuum): from 3.9 min (72 atoms, 3 k-points) to 7.5 min (96 atoms, 3 k-points) on 16 vCPUs (AMD EPYC), summing to 17 min.", "Together these used 23 vCPU-hours.", "These runs were for 3 cuts of its faces together."]}}